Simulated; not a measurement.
{"formula": "CsTl2LaCl6", "space_group": "R3", "property": "orbital make-up of the electronic states", "method": {"name": "r²SCAN+rVV10, with Löwdin's projections of the states", "program": "our DFT code", "known_error": "In our tests on 61 crystals, our DFT code and VASP agreed within 0.05 eV on a centre and 1 point on a share nine times in ten, but another choice of orbitals often changes a share by 10 to 60% of itself, and typically moves a centre by 0.1 eV, or by 0.3 for an early metal's d and 0.7 for a metal's p."}, "notes": ["Our DFT code projects the states on free atoms' orbitals, made orthogonal by Löwdin's method, and our own script averages over energy, so counts and shares are approximate.", "A shell's centre is the mean energy of the middle 80% of its filled states, over all its element's atoms, and its marks are the means around their 10% and 90% points. Its count includes its share of the bonds, so a formally empty shell has one too.", "Energies are from the valence-band top, and states are counted down to −12 eV, or −17 for Cs 5p, Tl 6s, Tl 6p, La 5d and Cl 3p. A shell may have gaps between its marks, so its centre is a mean and needn't be a level. Weight in a distant band can pull a mark far out, and the centre too.", "The shares of the highest filled and the lowest empty state are means over any states that are degenerate with them. Those within 0.3 eV can differ, since a flatter band nearby can outweigh that state.", "The rest of the states lies in shells that aren't named, such as most elements' outer s, or in no orbital, as between the atoms. Most metals' empty p shells aren't projected on, so their neighbours' counts and shares take in part of that weight.", "The empty d shell of Cs isn't projected on, so the other atoms' shares take in part of that weight.", "The d shell of La is wide enough to take in part of the neighbours' states, so its weight in the filled states can be too high.", "The f shell of La is empty in the free atom, so its count is mixed in from other states, and its weight in the filled states depends much on the projection.", "r²SCAN puts the empty f levels of La too low, so their share of the lowest empty states can be too high.", "These states are calculated without spin–orbit coupling, which would split Cs 5p and Tl 6p.", "The remaining notes are on the crystal's structure and ground state.", "Without spin–orbit coupling, the gap in r²SCAN+rVV10 of a halide of Tl or Pb is typically about 10% too narrow.", "With spin–orbit coupling a gap in r²SCAN+rVV10 is usually too narrow, so it needn't be nearer the real one than the gap without."], "caution": "The crystal's structure or ground state is in some doubt; see the notes after the results.", "structure": {"cell": {"a": 8.113, "c": 18.8}, "sites": [["Cs", "3a", 0, 0, 0], ["Tl", "3a", 0, 0, 0.2286], ["Tl", "3a", 0, 0, 0.75], ["La", "3a", 0, 0, 0.5279], ["Cl", "9b", 0.0577, 0.713, 0.124], ["Cl", "9b", 0.0933, 0.3913, 0.2937]], "relaxed_in": "r²SCAN+rVV10", "starting_structure": "a calculated one from the Alexandria database"}, "values": {"filled_shells": {"Cs 5p": {"electrons_per_atom": 6.0, "centre_eV": -6.5, "lower_mark_eV": -6.6, "upper_mark_eV": -6.2}, "Tl 6s": {"electrons_per_atom": 2.0, "centre_eV": -2.82, "lower_mark_eV": -4.2, "upper_mark_eV": -0.2}, "Tl 6p": {"electrons_per_atom": 0.7, "centre_eV": null, "lower_mark_eV": null, "upper_mark_eV": -1.2}, "La 5d": {"electrons_per_atom": 1.5, "centre_eV": null, "lower_mark_eV": null, "upper_mark_eV": -1.3}, "La 4f": {"electrons_per_atom": 0.2, "centre_eV": -1.28, "lower_mark_eV": -2.0, "upper_mark_eV": -0.3}, "Cl 3p": {"electrons_per_atom": 5.5, "centre_eV": -1.58, "lower_mark_eV": -2.6, "upper_mark_eV": -0.8}}, "shares_within_0.3_eV_of_the_valence_band_top_percent": {"Cl 3p": 61, "Tl 6s": 33, "La 5d": 2, "Tl 6p": 1, "La 4f": 1, "the rest": 1}, "shares_within_0.3_eV_of_the_conduction_band_bottom_percent": {"La 4f": 94, "Tl 6p": 3, "Cl 3p": 1, "La 5d": 1, "the rest": 2}, "shares_of_the_highest_filled_state_percent": {"Cl 3p": 58, "Tl 6s": 36, "La 5d": 2, "Tl 6p": 2, "La 4f": 1, "the rest": 1}, "shares_of_the_lowest_empty_state_percent": {"La 4f": 77, "Tl 6p": 16, "Cl 3p": 1, "La 5d": 1, "the rest": 5}}, "ground_state": {"method": "r²SCAN+rVV10", "program": "our DFT code", "energy_above_hull_meV_per_atom": 85, "magnetic_order": "none"}, "notes_on_the_results": {"notes": ["Part of Tl 6p lies far down, among the s bands, which pull its lower mark down to −14.1 eV, and can pull its centre too, which comes out at −4.12 eV, so neither is given as a value.", "Part of La 5d lies far down, among the s bands, which pull its lower mark down to −13.8 eV, and can pull its centre too, which comes out at −3.65 eV, so neither is given as a value.", "The highest energy at which Cs 5p holds most of the states is −6.45 eV, and the next band begins 2.05 eV above that.", "The remaining notes are on the crystal's structure and ground state.", "The crystal's relaxation moved far from the starting structure."]}, "run_times": {"this_property": ["Our DFT code, r²SCAN+rVV10 single point with density of states (10 atoms, 4×4×4 k-mesh, 9×9×9 k-mesh for the density of states): 30 s on 16 vCPUs (AMD EPYC)."]}}